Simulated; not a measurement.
{"formula": "CsBi2CuS4", "space_group": "Cmc2_1", "property": "relaxed structure and formation energy", "method": {"name": "r²SCAN+rVV10", "program": "dft", "known_error": "On compounds with a large volume per atom in our tests, it missed measured formation enthalpies by 0.06 eV per atom and volumes by 1.7% on average. Its competing phases and elements may have used any of our builds. Put on one zero, their energies agreed within 0.13 meV per atom in nine of ten, but about one magnetic run in fifty ended in another state."}, "notes": ["A learned potential took the relaxation's first steps, and DFT finished it. No distortion of lower symmetry was looked for, except any that an order of spins or orbitals brings, so the crystal may be unstable against one.", "The values with spin–orbit coupling rest on a further run, with no atom moved. All the others leave it out. In our tests on four compounds of Pb, formation energies lay 0.12 eV per atom below measured enthalpies on average without the coupling, and 0.03 below with it.", "The hull is built from a list of measured and predicted phases of these elements, in the same method. Most of those were relaxed by a learned potential and then loosely by DFT, which in a few left the potential's cell as it was.", "In our tests the cohesive energies of 22 transition metals missed by 0.4 eV per atom on average, and a compound carries its elements' errors in proportion.", "Without spin–orbit coupling, which lowers free atoms of Tl, Pb, Bi and Po, the cohesive energy is too high.", "A label such as Bi1 counts that element's sites, in the structure's order.", "The formation energy is relative to bcc Cs, rhombohedral Bi, fcc Cu and orthorhombic S₈.", "Our list of phases has no other structure of this formula, so none was compared.", "Its two gaps alone don't show whether spin–orbit coupling has inverted the bands.", "r²SCAN+rVV10 puts Cu's and Ag's filled d levels too high, so such a compound's gap is typically 0.6 to 1.1 eV too narrow, and can close.", "With spin–orbit coupling a gap in r²SCAN+rVV10 is usually too narrow, unless the bands are inverted, so it needn't be nearer the real one than the gap without."], "caution": "Some of these results are doubtful; see the notes after them.", "values": {"formation_energy_eV_per_atom": -0.671, "energy_above_hull_meV_per_atom": 3, "cohesive_energy_eV_per_atom": 3.46, "band_gap_eV": 0.69, "gap_is_direct": true, "least_direct_gap_eV": 0.69, "density_g_per_cm3": 5.96, "volume_Å3_per_atom": 25.86, "magnetic_order": "none", "formation_energy_with_spin_orbit_eV_per_atom": -0.594, "band_gap_with_spin_orbit_eV": 0.25, "least_direct_gap_with_spin_orbit_eV": 0.31, "dimensions_of_bonding": 3, "is_polar": true, "nearest_neighbours_Å": {"Cu–S": 2.27, "Bi–S": 2.69, "Cs–S": 3.41}, "neighbours": {"Cs": "8 S at 3.41 to 4.01 Å and 3 Cu (1 at 3.74 and 2 at 3.91 Å) [1 more S at 4.33 Å]", "Bi1 and Bi2": "6 S at 2.69 to 3.05 Å [BiS₆ octahedron, uneven bonds, angles 81 to 98°]", "Cu": "4 S (2 at 2.27, 1 at 2.36 and 1 at 2.56 Å) [CuS₄ tetrahedron, uneven bonds, angles 100 to 127°]", "S1": "4 Bi (2 at 2.86 and 2 at 2.94 Å) and 2 Cs at 3.78 and 4.01 Å", "S2 and S3": "1 Cu at 2.36 to 2.56 Å, 3 Bi at 2.70 to 2.95 Å and 2 Cs at 3.47 to 3.49 Å", "S4": "2 Cu at 2.27 Å (127° apart), 2 Bi at 2.69 and 3.05 Å and 2 Cs at 3.41 Å"}, "shortest_distances_of_other_pairs_Å": {"Bi–Cu": 3.44}, "lowest_mixture_of_other_formulas": [{"formula": "Cs4Bi9Cu3S17", "space_group": "P2_1/m", "share_of_atoms": 0.917, "formation_energy_eV_per_atom": -0.679, "structure_is_from": "OQMD"}, {"formula": "CsCu2S2", "space_group": "I4/mmm", "share_of_atoms": 0.069, "formation_energy_eV_per_atom": -0.726, "structure_is_by_analogy": true}, {"formula": "Cu", "share_of_atoms": 0.014}], "energy_above_that_mixture_meV_per_atom": 3}, "measured": ["Measured at an unlisted temperature: a = 4.073 Å, b = 14.212 Å and c = 14.568 Å (Huang et al., Journal of Alloys and Compounds 325, 84, 2001; COD 1526378). The relaxed volume is 1.9% smaller. In the measured cell, the relaxed fractional coordinates put every atom within 0.12 Å of its measured place.", "Measured: volume 26.35 Å³/atom (diffraction)."], "structure": {"cell": {"a": 4.054, "b": 14.155, "c": 14.423}, "sites": [["Cs", "4a", 0, 0.1038, 0], ["Bi", "4a", 0, 0.3591, 0.1984], ["Bi", "4a", 0, 0.3718, 0.8102], ["Cu", "4a", 0, 0.1603, 0.5063], ["S", "4a", 0, 0.0033, 0.7575], ["S", "4a", 0, 0.2568, 0.6395], ["S", "4a", 0, 0.258, 0.3571], ["S", "4a", 0, 0.4099, 0.9932]], "relaxed_in": "r²SCAN+rVV10", "before_relaxation": {"source": "a measured one from the Crystallography Open Database", "space_group": "Cmc2_1", "cell": {"a": 4.073, "b": 14.212, "c": 14.568}, "sites": [["Cs", "4a", 0, 0.1073, 0], ["Bi", "4a", 0, 0.3533, 0.2038], ["Bi", "4a", 0, 0.3784, 0.8134], ["Cu", "4a", 0, 0.1556, 0.5101], ["S", "4a", 0, 0.0059, 0.7649], ["S", "4a", 0, 0.2542, 0.6383], ["S", "4a", 0, 0.2576, 0.3566], ["S", "4a", 0, 0.4147, 0.9883]]}}, "notes_on_the_results": {"notes": ["With a gap as narrow as this crystal's, r²SCAN+rVV10 can put the wrong valley lowest, as it does in Ge.", "Through its 6 S, each Bi shares edges with 5 Bi and 2 Cu, and corners with 3 Bi (Bi–S–Bi 155 to 178°) and 1 Cu. Through its 4 S, Cu shares edges with 4 Bi, and corners with 2 Bi and 2 Cu (Cu–S–Cu 127°). That count leaves out Cs.", "No moments survive from a start with parallel spins.", "The band gap is direct, at a point near k = (0, 1, 0.44). Here k is in the reciprocal axes of the conventional cell."]}, "run_times": {"relaxation_and_ground_state": ["r²SCAN+rVV10 single point, 2 runs (16 atoms): 24 s (40 k-points) and 41 s (24 k-points, spin-polarised) on 4 vCPUs (AMD EPYC).", "r²SCAN+rVV10 single point (16 atoms, 96 k-points): 11 s on 16 vCPUs (AMD EPYC).", "r²SCAN+rVV10 relaxation, 3 runs (16 atoms): from 19 s (96 k-points, 2 steps) to 28 s (48 k-points, 8 steps) on 16 vCPUs (AMD EPYC), summing to 75 s.", "r²SCAN+rVV10 single point with band energies, 3 runs (16 atoms, 80 k-points): from 11 s (bands at 14 k-points) to 28 s (bands at 84 k-points) on 16 vCPUs (AMD EPYC), summing to 56 s.", "r²SCAN+rVV10+SOC single point with band energies, 2 runs (16 atoms, 40 k-points): 40 s (with a search for the band edges over many further k-points) and 42 s (bands at 11 k-points) on 16 vCPUs (AMD EPYC).", "Together these used 64 vCPU-minutes."]}}